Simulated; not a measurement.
{"formula": "Ca4BiSbO", "space_group": "I4mm", "property": "dielectric response", "method": {"name": "r²SCAN perturbation theory for the field, and r²SCAN+rVV10 finite displacements for the vibrations, at 0 K", "program": "dft", "known_error": "In our tests against measurements, in r²SCAN, electronic permittivities of main-group and closed-shell compounds were typically 4% too high (65 crystals), and static ones under 20 were 4% off (85, mostly measured at room temperature)."}, "notes": ["In our tests on crystals that have gaps under 1.5 eV and no Pb or Bi, the electronic permittivity was up to 40% off.", "The indices and the reflectance, at normal incidence, hold well below the gap and above the vibrations, and the polarisability is by Clausius and Mossotti's relation. A single permittivity is a mean over directions, and the single index and the reflectance follow from the mean electronic permittivity. The principal indices are listed lowest first, and the birefringence is their spread.", "Tensors have x along a and y in the plane of a and b, and a Born tensor is that of the atom at its site's listed position, with a row for each direction of the field. An element's sites are numbered in the structure's order.", "The listed frequencies are harmonic, at Γ and transverse, with each degenerate set given once. Stability away from Γ wasn't calculated.", "The static permittivity is for a cell that keeps its shape, so it leaves out any part from a piezoelectric strain.", "The remaining notes are on the crystal's structure and ground state.", "Without spin–orbit coupling, the gap in r²SCAN+rVV10 of a compound of Pb, Bi or Po can be far wider than the real one, as it is in PbTe and Bi₂Te₃.", "With spin–orbit coupling a gap in r²SCAN+rVV10 is usually too narrow, so it needn't be nearer the real one than the gap without."], "caution": "Some of these results are doubtful; see the notes after them.", "structure": {"cell": {"a": 4.687, "c": 16.396}, "sites": [["Ca", "2a", 0, 0, 0], ["Ca", "2a", 0, 0, 0.3306], ["Ca", "4b", 0, 0.5, 0.1594], ["Bi", "2a", 0, 0, 0.8015], ["Sb", "2a", 0, 0, 0.5223], ["O", "2a", 0, 0, 0.1531]], "relaxed_in": "r²SCAN+rVV10", "starting_structure": "a calculated one from the Alexandria database"}, "values": {"static_permittivity": 19.4, "electronic_permittivity": 8.16, "ionic_permittivity": 11.2, "refractive_index": 2.86, "principal_refractive_indices": [2.781, 2.894, 2.894], "birefringence": 0.113, "reflectance_below_the_gap": 0.232, "electronic_polarisability_Å3_per_formula_unit": 30.3, "static_permittivity_tensor": [[17.5, 0, 0], [0, 17.5, 0], [0, 0, 23.3]], "electronic_permittivity_tensor": [[8.37, 0, 0], [0, 8.37, 0], [0, 0, 7.73]], "born_charges_e": [{"site": "Ca1", "mean": 2.38, "tensor": [[2.44, 0, 0], [0, 2.44, 0], [0, 0, 2.26]]}, {"site": "Ca2", "mean": 2.3, "tensor": [[2.45, 0, 0], [0, 2.45, 0], [0, 0, 2.01]]}, {"site": "Ca3", "mean": 2.22, "tensor": [[2.61, 0, 0], [0, 1.87, 0], [0, 0, 2.2]]}, {"site": "Bi", "mean": -2.82, "tensor": [[-2.89, 0, 0], [0, -2.89, 0], [0, 0, -2.66]]}, {"site": "Sb", "mean": -3.06, "tensor": [[-3.03, 0, 0], [0, -3.03, 0], [0, 0, -3.12]]}, {"site": "O", "mean": -3.25, "tensor": [[-3.43, 0, 0], [0, -3.43, 0], [0, 0, -2.88]]}], "infrared_active_frequencies_cm-1": [72, 95, 117, 131, 146, 151, 155, 184, 249, 308, 339], "permittivity_that_each_adds": [0.02, 2.71, 0.88, 4.19, 0.03, 0.02, 1.21, 0.03, 0.44, 0.36, 1.36], "other_optical_frequencies_cm-1": [161], "highest_polar_longitudinal_frequency_cm-1": 385}, "ground_state": {"method": "r²SCAN+rVV10", "program": "dft", "energy_above_hull_meV_per_atom": 0, "magnetic_order": "none"}, "notes_on_the_results": {"notes": ["The least direct gap is only 1.48 eV in r²SCAN+rVV10, whose gaps are usually too narrow, and spin–orbit coupling is left out, so the electronic permittivity and the figures that follow from it may be far off.", "Of the 11.2 that the ions add to the mean permittivity, 4.19 comes from the vibration at 131 cm⁻¹ (kinetic energy 61% Ca, 27% Sb and 10% Bi), 2.71 from that at 95 cm⁻¹ (45% Ca, 25% Bi, 16% O and 14% Sb) and 1.36 from that at 339 cm⁻¹ (85% O and 14% Ca). The polar vibrations' mean frequency, weighted by what each adds and taken over inverse squares, is 128 cm⁻¹.", "The lowest optical vibration's kinetic energy is 45% Bi, 42% Sb and 13% Ca, and the highest one's 85% O and 14% Ca."]}, "run_times": {"this_property": ["r²SCAN+rVV10 finite-difference Γ-point phonons with their ground state (7 atoms, 147 k-points): 57 s on 16 vCPUs (AMD EPYC).", "r²SCAN DFPT permittivity and Born charges with their ground state (7 atoms, 147 k-points, 1,176-point k-mesh for the density and further k-points of its own for the field's response): 87 s on 16 vCPUs (AMD EPYC).", "Together these used 38 vCPU-minutes."]}}